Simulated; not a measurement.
{"formula": "NaBa2ReO6", "space_group": "Fm-3m", "property": "electric field gradients and quadrupole couplings", "method": {"name": "r²SCAN", "program": "dft", "known_error": "In our tests on 74 crystals, 83 quadrupole couplings of various elements lay typically 10% from the measured ones, and within 25% four times in five, though small ones can be far off."}, "notes": ["The gradients are for atoms at rest. Vzz is the tensor's principal value of largest size. A coupling is the size of eQVzz/h, for the isotope's tabulated quadrupole moment Q (Stone, IAEA, INDC(NDS)-0833, 2021).", "Spin–orbit coupling is left out, which can move the gradients at and beside Re. In our tests it moved some heavy elements' by next to nothing, and Bi's in Bi₂Se₃ by over half.", "The remaining notes are on the crystal's structure and ground state.", "The gap in r²SCAN is typically 20 to 30% too narrow, by our tests."], "values": {"sites": {"Na": {"Vzz_1e21_V_per_m2": 0.0}, "Ba": {"Vzz_1e21_V_per_m2": 0.0}, "Re": {"Vzz_1e21_V_per_m2": 0.0}, "O": {"Vzz_1e21_V_per_m2": 0.23, "asymmetry": 0.0, "Vzz_axis": "along ⟨100⟩ (towards a neighbouring Re)", "isotope": "17O", "quadrupole_coupling_size_MHz": 0.143, "highest_NQR_line_MHz": 0.043}}}, "structure": {"cell": {"a": 8.296}, "sites": [["Na", "4a", 0, 0, 0], ["Ba", "8c", 0.25, 0.25, 0.25], ["Re", "4b", 0.5, 0.5, 0.5], ["O", "24e", 0.274, 0, 0]], "relaxed_in": "r²SCAN", "starting_structure": "a measured one from the Crystallography Open Database"}, "ground_state": {"method": "r²SCAN", "program": "dft", "energy_above_hull_meV_per_atom": 0, "magnetic_order": "none"}, "notes_on_the_results": {"notes": ["Among the atoms of O, Vzz lies along 3 different directions.", "By Löwdin's projections, O's p orbital along the axis of Vzz holds 1.65 electrons, and the two across it 1.64 each on average. These counts move charge from anions to cations, so they compare only between sites with like neighbours, and to about 0.03 electron. In our tests an imbalance of under 0.2 electron followed the gradient poorly."]}, "run_times": {"this_property": ["r²SCAN single point with electric field gradients (10 atoms, 7×7×7 k-mesh): 6 s on 4 vCPUs (AMD EPYC).", "r²SCAN single point (10 atoms, 7×7×7 k-mesh): 8 s on 4 vCPUs (AMD EPYC).", "Together these used 56 vCPU-seconds."]}}